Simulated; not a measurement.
{"material": "amorphous SiO₂/largely crystalline HfO₂ with an oxide layer of 50% Ce and 50% Ge", "family": "dipole layers between amorphous silica and largely crystalline hafnia", "design": {"dopant": "Ge", "codopant": "Ce", "share": 50}, "added_cations_1e14_per_cm2": {"Ce": 3.63, "Ge": 3.63}, "method": "Learned potentials made this structure. NEP89 quenched the two films, and PET-MAD relaxed them, and then, with every mass set to 25 u, melted the middle of the stack at 5000 K, held it at 3200 K for 4.5 ps, cooled it to 1400 K in 9 ps and then to 100 K, and relaxed it. r²SCAN at 500 eV (PAW, Γ point, dipole correction) then relaxed it for up to 12 steps, towards 0.12 eV/Å. Atoms tagged 0 stayed where the potentials put them, and those tagged 2 moved as one body. The undoped stacks' and crystalline oxides' values were calculated beforehand in the DFT code, with the same PAW files. A threshold shift is the vacuum step of a blank, which is the same stack with a layer of HfO₂, less this stack's.", "check_against_measurements": "This method missed its check: for six elements, differences between mean shifts were 0.32 V off, where 0.25 was allowed and predicting no change gives 0.44. That supports a large change's direction, and not its size. The other quantities are unchecked. No measured shift was compared for Ce. No measured shift was compared for Ge.", "limits": "There is no silicon channel, gate metal or fixed charge, and the layer was put at the interface by hand. The potentials have no explicit long-range electrostatics. PET-MAD's energies favour large dipoles more than r²SCAN's do, so it probably exaggerates differences between layers. The slab's free faces can set its gap. The melt's height is fixed by an assumed volume for each oxide, which the added thickness mostly repeats.", "note": "This is one small glass. Its step scatters from glass to glass by 0.6 to 1.2 V, depending on the layer, so only the mean of many is a prediction. A state's shares are as the DFT code divides it among the atoms, and another division would give other shares.", "zero_of_the_shifts": "The blank only adds HfO₂ to HfO₂, which should shift nothing, yet its vacuum step lies 0.26 ± 0.05 V from that of the stack with no layer, for an unknown cause. So the zero of these shifts is unsure by about that much, and those from the blank were mostly more negative than the measured ones.", "threshold_shift_of_all_cells_V": {"mean": -0.392, "standard_error": 0.061, "cells": 122, "mean_from_the_stack_with_no_layer": -0.126}, "r2SCAN": {"vacuum_step_hafnia_less_silica_eV": -0.027, "slab_gap_eV": 1.096, "highest_filled_state_shares": {"O": 0.94, "Si": 0.0, "Hf": 0.05, "Ge": 0.0, "Ce": 0.0}, "lowest_empty_state_shares": {"O": 0.03, "Si": 0.0, "Hf": 0.0, "Ge": 0.0, "Ce": 0.97}, "threshold_shift_V": -1.976, "largest_force_left_eV_per_angstrom": 0.235, "dopants": {"Ce": {"effective_coordination_number": 3.48, "oxygen_bond_angstrom": 2.083, "share_of_its_oxygens_on_Si": 0.27, "share_of_its_oxygens_on_Hf": 0.53}, "Ge": {"effective_coordination_number": 4.34, "oxygen_bond_angstrom": 1.781, "share_of_its_oxygens_on_Si": 0.59, "share_of_its_oxygens_on_Hf": 0.29}}, "Si_O_Si_bridges": 37, "oxygens_on_one_Si": 22, "O_O_bonds": 0}, "structure_from_the_learned_potentials": {"cell_angstrom": [10.5, 10.5, 30.0], "elements": "O O Si O Si Si Si O O O O Si O O O O O O O Si O Si O Si O Si Si O O Si O Si O O O O O Si O O Si O Si Si O O Si O O O O Si Si O O O Si O Si O O O O O O O O Si O Si Si O Hf O O Hf O Hf O O Hf O Hf O O O O O Hf Hf O O Hf O O O O Hf O O Hf O O O O O O O Hf Hf O O O O Hf O Hf O Hf Hf O O Hf Hf Hf O O Hf O O Hf O Hf O O O O Hf O Hf O O O O Ge Ce O O Ge O O Ge O O O Ce O O Ce Ce O O O O O O O Ge", "tags": "011100011011011010010101011011011011110001000101111110110001100010011101221111111222212112211211212112111122122121222221122211212222211122112121111111111111111111111111", "positions_angstrom": [[1.367, 3.552, 9.204], [0.364, 5.605, 10.532], [6.687, 5.2, 9.744], [5.709, 3.342, 13.851], [2.68, 0.043, 7.409], [1.785, 3.06, 7.708], [7.221, 2.867, 6.093], [7.78, 8.216, 14.222], [9.356, 10.125, 11.207], [1.906, 1.447, 7.641], [6.919, 9.518, 11.576], [4.97, 7.108, 11.61], [5.672, 4.278, 8.796], [4.617, 2.459, 11.296], [6.354, 7.416, 16.219], [3.459, 10.0, 8.755], [1.301, 0.376, 11.616], [0.466, 3.497, 6.783], [2.461, 7.602, 8.734], [2.99, 3.571, 15.604], [6.526, 1.433, 5.692], [0.268, 6.311, 14.016], [8.234, 2.994, 7.445], [8.142, 9.196, 10.608], [9.153, 5.465, 6.715], [6.56, 1.118, 18.399], [0.703, 1.692, 15.481], [6.089, 9.77, 6.926], [7.513, 1.675, 11.218], [9.048, 8.095, 15.288], [8.081, 5.749, 9.033], [0.415, 9.642, 11.073], [1.324, 3.133, 11.774], [5.876, 3.805, 6.306], [2.891, 3.353, 18.759], [0.635, 8.146, 11.688], [5.952, 6.445, 10.484], [0.542, 3.94, 10.566], [10.291, 7.312, 8.028], [7.688, 7.738, 7.503], [4.943, 3.433, 7.616], [5.476, 0.704, 12.94], [8.811, 6.591, 7.836], [9.366, 3.856, 6.563], [3.839, 0.305, 6.261], [4.046, 8.324, 10.87], [5.399, 0.698, 6.658], [7.712, 3.915, 15.652], [8.833, 7.686, 10.604], [0.666, 5.152, 18.123], [10.451, 7.804, 14.547], [10.137, 6.874, 11.333], [8.16, 3.137, 11.483], [5.242, 8.067, 8.716], [7.149, 4.249, 10.932], [1.81, 6.376, 13.575], [3.756, 8.474, 9.287], [8.5, 3.417, 5.173], [6.584, 8.789, 8.093], [5.399, 0.714, 17.413], [3.737, 9.031, 16.492], [1.533, 9.385, 7.112], [3.312, 3.668, 7.406], [7.314, 9.8, 9.142], [8.243, 3.324, 13.099], [0.505, 9.265, 9.505], [5.182, 1.82, 7.848], [1.496, 1.715, 12.59], [9.556, 3.298, 10.668], [7.158, 4.037, 14.148], [1.046, 8.33, 8.291], [0.441, 1.557, 13.839], [8.335, 9.686, 23.292], [4.837, 0.622, 24.82], [1.433, 3.124, 15.766], [9.721, 0.062, 17.522], [6.969, 5.605, 13.806], [2.813, 7.393, 20.68], [8.265, 1.675, 21.29], [3.229, 8.666, 19.346], [10.133, 1.8, 20.794], [10.083, 5.554, 23.011], [1.331, 4.435, 23.296], [3.085, 0.298, 23.008], [3.084, 5.545, 23.002], [6.069, 5.896, 18.449], [10.085, 0.303, 23.0], [3.124, 6.121, 19.077], [10.031, 5.105, 20.087], [6.585, 7.021, 24.393], [1.333, 0.62, 24.821], [9.857, 1.879, 16.358], [3.521, 0.498, 16.842], [1.331, 3.062, 24.771], [4.35, 1.618, 20.831], [8.345, 9.432, 21.218], [4.83, 3.064, 24.774], [6.374, 5.595, 20.37], [3.083, 3.02, 22.814], [7.725, 7.167, 20.179], [6.379, 2.111, 20.909], [8.332, 5.874, 24.827], [1.438, 0.44, 16.166], [6.194, 8.528, 18.56], [1.38, 4.419, 21.153], [2.795, 0.646, 18.599], [10.084, 8.277, 22.814], [6.584, 8.275, 22.81], [6.444, 8.817, 20.556], [10.085, 7.024, 24.399], [4.834, 5.872, 24.816], [5.025, 7.009, 20.845], [10.085, 3.027, 22.813], [5.616, 7.786, 12.902], [3.085, 7.019, 24.389], [3.084, 8.271, 22.806], [10.086, 1.77, 24.394], [6.586, 0.302, 23.003], [6.585, 1.768, 24.398], [3.021, 3.159, 20.709], [6.543, 2.654, 19.018], [8.336, 0.62, 24.82], [1.334, 9.685, 23.292], [3.085, 1.768, 24.399], [10.032, 8.744, 20.372], [4.988, 4.152, 21.12], [8.334, 8.316, 24.766], [3.046, 0.051, 20.41], [4.834, 8.313, 24.764], [8.336, 3.062, 24.768], [4.834, 4.431, 23.296], [6.585, 5.55, 23.004], [8.335, 4.437, 23.298], [7.105, 1.082, 15.071], [3.25, 4.094, 14.069], [9.162, 9.615, 15.812], [1.337, 8.314, 24.765], [4.836, 9.685, 23.292], [8.024, 0.78, 17.855], [7.721, 7.189, 17.997], [1.336, 5.873, 24.822], [1.716, 1.598, 20.985], [6.579, 3.023, 22.817], [10.041, 3.187, 19.477], [4.587, 2.267, 13.09], [7.693, 0.148, 13.69], [3.122, 4.916, 16.545], [6.442, 0.31, 19.846], [6.256, 7.082, 14.446], [9.306, 8.617, 18.455], [3.852, 2.261, 15.825], [2.363, 4.858, 18.146], [1.467, 9.318, 21.163], [4.484, 6.557, 14.868], [8.86, 6.886, 16.336], [9.492, 4.332, 16.731], [9.764, 6.156, 12.713], [10.422, 5.116, 15.008], [4.505, 7.484, 17.517], [5.633, 0.749, 10.747], [0.609, 6.952, 20.365], [2.957, 1.603, 13.269], [8.253, 4.695, 21.142], [3.988, 5.899, 12.061], [10.316, 0.183, 19.531], [8.716, 5.42, 18.511], [4.692, 9.586, 21.276], [3.427, 5.805, 13.714]]}, "structure_after_r2SCAN": {"cell_angstrom": [10.5, 10.5, 30.0], "elements": "O O Si O Si Si Si O O O O Si O O O O O O O Si O Si O Si O Si Si O O Si O Si O O O O O Si O O Si O Si Si O O Si O O O O Si Si O O O Si O Si O O O O O O O O Si O Si Si O Hf O O Hf O Hf O O Hf O Hf O O O O O Hf Hf O O Hf O O O O Hf O O Hf O O O O O O O Hf Hf O O O O Hf O Hf O Hf Hf O O Hf Hf Hf O O Hf O O Hf O Hf O O O O Hf O Hf O O O O Ge Ce O O Ge O O Ge O O O Ce O O Ce Ce O O O O O O O Ge", "tags": "011100011011011010010101011011011011110001000101111110110001100010011101221111111222212112211211212112111122122121222221122211212222211122112121111111111111111111111111", "positions_angstrom": [[1.367, 3.552, 9.204], [0.232, 5.564, 10.508], [6.683, 5.196, 9.75], [5.604, 3.308, 13.874], [2.68, 0.043, 7.409], [1.785, 3.06, 7.708], [7.221, 2.867, 6.093], [7.642, 8.056, 14.236], [9.249, 10.091, 11.203], [1.906, 1.447, 7.641], [6.803, 9.466, 11.602], [4.888, 7.045, 11.599], [5.672, 4.278, 8.796], [4.55, 2.342, 11.599], [6.165, 7.246, 16.199], [3.459, 10.0, 8.755], [1.158, 0.362, 11.55], [0.466, 3.497, 6.783], [2.461, 7.602, 8.734], [2.836, 3.422, 15.502], [6.526, 1.433, 5.692], [0.16, 6.182, 14.017], [8.234, 2.994, 7.445], [8.026, 9.186, 10.615], [9.153, 5.465, 6.715], [6.173, 0.98, 18.35], [0.599, 1.453, 15.354], [6.089, 9.77, 6.926], [7.387, 1.628, 11.176], [8.893, 7.9, 15.316], [8.081, 5.749, 9.033], [0.3, 9.602, 11.06], [1.222, 3.111, 11.752], [5.876, 3.805, 6.306], [2.558, 3.024, 18.687], [0.504, 8.108, 11.687], [5.907, 6.42, 10.485], [0.452, 3.901, 10.538], [10.291, 7.312, 8.028], [7.688, 7.738, 7.503], [4.943, 3.433, 7.616], [5.354, 0.562, 13.234], [8.811, 6.591, 7.836], [9.366, 3.856, 6.563], [3.839, 0.305, 6.261], [4.013, 8.298, 10.867], [5.399, 0.698, 6.658], [7.619, 3.8, 15.626], [8.715, 7.666, 10.62], [0.44, 4.929, 18.08], [10.317, 7.651, 14.608], [10.015, 6.831, 11.335], [8.084, 3.061, 11.451], [5.242, 8.067, 8.716], [7.127, 4.231, 10.922], [1.694, 6.33, 13.543], [3.756, 8.474, 9.287], [8.5, 3.417, 5.173], [6.584, 8.789, 8.093], [5.113, 0.617, 17.246], [3.554, 8.765, 16.37], [1.533, 9.385, 7.112], [3.312, 3.668, 7.406], [7.314, 9.8, 9.142], [8.161, 3.251, 13.065], [0.505, 9.265, 9.505], [5.182, 1.82, 7.848], [1.337, 1.674, 12.544], [9.48, 3.208, 10.611], [7.068, 3.931, 14.111], [1.046, 8.33, 8.291], [0.205, 1.562, 13.742], [7.911, 9.447, 23.23], [4.413, 0.383, 24.758], [1.346, 2.86, 15.787], [9.3, -0.118, 17.618], [6.922, 5.506, 13.776], [2.542, 7.207, 20.635], [7.858, 1.428, 21.199], [2.852, 8.381, 19.191], [9.738, 1.64, 20.766], [9.658, 5.315, 22.949], [0.907, 4.196, 23.234], [2.661, 0.059, 22.946], [2.659, 5.307, 22.94], [5.756, 5.62, 18.365], [9.661, 0.064, 22.938], [2.837, 5.793, 19.128], [9.658, 4.886, 20.063], [6.161, 6.783, 24.331], [0.909, 0.381, 24.759], [9.865, 1.509, 16.398], [3.278, 0.179, 16.641], [0.906, 2.824, 24.709], [3.921, 1.344, 20.733], [7.916, 9.187, 21.165], [4.406, 2.825, 24.713], [6.005, 5.315, 20.297], [2.659, 2.781, 22.752], [7.322, 6.901, 20.136], [5.954, 1.843, 20.892], [7.908, 5.635, 24.765], [1.529, 0.196, 15.597], [5.83, 8.258, 18.498], [0.946, 4.128, 21.093], [2.404, 0.31, 18.337], [9.66, 8.038, 22.752], [6.16, 8.036, 22.748], [6.039, 8.569, 20.486], [9.661, 6.785, 24.337], [4.41, 5.634, 24.754], [4.663, 6.763, 20.758], [9.661, 2.788, 22.751], [5.474, 7.691, 12.935], [2.661, 6.78, 24.327], [2.66, 8.033, 22.744], [9.662, 1.532, 24.332], [6.162, 0.064, 22.941], [6.161, 1.53, 24.336], [2.631, 2.92, 20.66], [6.091, 2.479, 19.031], [7.911, 0.382, 24.758], [0.91, 9.447, 23.23], [2.66, 1.53, 24.337], [9.646, 8.502, 20.388], [4.578, 3.903, 21.071], [7.91, 8.077, 24.704], [2.632, -0.183, 20.216], [4.409, 8.075, 24.702], [7.912, 2.823, 24.706], [4.41, 4.192, 23.234], [6.161, 5.311, 22.942], [7.91, 4.199, 23.236], [7.214, 1.136, 15.11], [3.02, 3.988, 13.983], [8.949, 9.423, 15.856], [0.912, 8.075, 24.703], [4.412, 9.446, 23.23], [7.673, 0.743, 17.837], [7.423, 6.94, 17.944], [0.912, 5.634, 24.76], [1.336, 1.342, 20.841], [6.155, 2.785, 22.755], [9.656, 2.964, 19.381], [4.41, 2.076, 13.538], [7.566, -0.042, 13.837], [2.99, 4.67, 16.556], [6.011, 0.075, 19.734], [6.116, 6.91, 14.437], [8.88, 8.432, 18.47], [3.808, 2.105, 15.427], [2.123, 4.572, 18.12], [1.11, 9.072, 21.077], [4.363, 6.308, 14.823], [8.682, 6.687, 16.341], [9.369, 4.105, 16.71], [9.66, 6.087, 12.707], [10.373, 4.957, 14.991], [4.217, 7.17, 17.456], [5.452, 0.732, 10.998], [0.177, 6.712, 20.316], [2.776, 1.435, 13.183], [7.856, 4.445, 21.08], [3.87, 5.839, 11.978], [9.916, -0.038, 19.571], [8.453, 5.213, 18.443], [4.219, 9.286, 21.177], [3.285, 5.687, 13.617]]}, "run_times": ["melt and quench of 2 cells with the learned potential PET-MAD, 64 runs (168 atoms): 2,917 to 5,629 s each on 4 vCPUs (AMD EPYC, Intel Xeon).", "r²SCAN relaxation, 128 runs (168 atoms): 474 to 12,619 s each on 16 vCPUs (AMD EPYC, Intel Xeon).", "HSE06 single point, 4 runs (168 atoms): 518 to 1,249 s each on 16 vCPUs (AMD EPYC, Intel Xeon)."]}